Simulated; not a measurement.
{"formula": "Rh5IrPd2", "space_group": "I4/mmm", "property": "plasma frequency and Fermi velocity", "method": {"name": "r²SCAN", "program": "The DFT code and BoltzTraP2 26.3.1", "known_error": "In our tests on 28 metals, its plasma frequencies missed the measured ones by 13% in the median and were mostly too high, most of all in the magnets Fe and FeSn, at 1.7 and 2.6 times the measured."}, "notes": ["BoltzTraP2 interpolated the bands from 3159 irreducible k-points. The sums over the Fermi surface are at 300 K, without spin–orbit coupling. The plasma frequency is Drude's, unscreened. All electrons are taken to have one mean free path λ, which isn't calculated. Correlations that make electrons heavier are left out."], "structure": {"cell": {"a": 3.829, "c": 15.369}, "sites": [["Rh", "2a", 0, 0, 0], ["Rh", "8g", 0, 0.5, 0.1203], ["Ir", "2b", 0, 0, 0.5], ["Pd", "4e", 0, 0, 0.2492]], "relaxed_in": "r²SCAN", "starting_structure": "a calculated one from the Alexandria database"}, "values": {"plasma_frequency_eV": 6.58, "rms_fermi_velocity_1e5_m_per_s": 4.25, "resistivity_times_mean_free_path_1e-16_ohm_m2": 5.29, "lowest_plasma_frequency_eV": 5.97, "highest_plasma_frequency_eV": 6.87, "resistivity_times_mean_free_path_along_best_axis_1e-16_ohm_m2": 4.84, "resistivity_times_mean_free_path_along_worst_axis_1e-16_ohm_m2": 6.46}, "ground_state": {"method": "r²SCAN", "program": "dft", "energy_above_hull_meV_per_atom": 44, "magnetic_order": "none"}, "notes_on_the_results": {"notes": ["The plasma frequency is 6.87 eV in the ab plane and 5.97 along c, with a root mean square of 6.58. On their own k-mesh, these sums have 1.29 states per eV and atom at the Fermi level.", "The resistivity times λ is 4.84 × 10⁻¹⁶ Ω m² in the ab plane and 6.46 along c, with a harmonic mean of 5.29."]}, "run_times": {"this_property": ["r²SCAN single point with band energies, 2 runs (8 atoms, 400 k-points): 16 s (bands at 72 k-points) and 21 s (bands at 161 k-points) on 4 vCPUs (AMD EPYC).", "r²SCAN single point with band energies, 11 runs (8 atoms, 400 k-points): from 9 s (bands at 320 k-points) to 16 s (bands at 790 k-points) on 16 vCPUs (AMD EPYC), summing to 2.3 min.", "BoltzTraP2, band interpolation and Boltzmann transport, 5 runs (8 atoms): from 5 s (13 bands, 72 irreducible k-points) to 75 s (14 bands, 3,159 irreducible k-points) on 4 vCPUs (Intel Xeon), summing to 1.8 min.", "Together these used 46 vCPU-minutes."]}}